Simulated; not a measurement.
{"formula": "SrCaMg2", "space_group": "P4/mmm", "property": "Bader charges", "method": {"name": "r²SCAN, with Bader's analysis of the density", "program": "our DFT code", "known_error": "In our tests on over 100 crystals, our DFT code's and VASP's mean charges of an element differed by 0.01 e in the median, and by about 0.3 e at most, in perchlorates, where our DFT code's match a calculation with all the electrons."}, "notes": ["A Bader charge is not an oxidation state: in a salt it's usually smaller, and in an alloy it also counts how the atoms share the space.", "Our own script averages the atoms' charges, and gives any maximum of the density on a bond between two like atoms of a non-metal or metalloid to those atoms.", "Electrons between the atoms, as in an electride, count as an atom's unless the density has a maximum there."], "values": {"mean_charges_e": {"Sr": 1.14, "Ca": 1.2, "Mg": -1.17}, "mean_basin_volumes_Å3": {"Sr": 25.5, "Ca": 18.7, "Mg": 46.2}}, "structure": {"cell": {"a": 4.091, "c": 8.158}, "sites": [["Sr", "1a", 0, 0, 0], ["Ca", "1b", 0, 0, 0.5], ["Mg", "2h", 0.5, 0.5, 0.2732]], "relaxed_in": "r²SCAN", "starting_structure": "a calculated one from the Alexandria database"}, "ground_state": {"method": "r²SCAN", "program": "our DFT code", "energy_above_hull_meV_per_atom": 38, "magnetic_order": "none"}, "notes_on_the_results": {"notes": ["The remaining notes are on the crystal's structure and ground state.", "The crystal's relaxation began in space group Pmmm with 4 atoms in the primitive cell, and ended within 0.03 Å of the higher symmetry of space group P4/mmm."]}, "run_times": {"this_property": ["Our DFT code, r²SCAN single point with Bader charges (4 atoms, 1,568 k-points): 18 s on 4 vCPUs (AMD EPYC)."]}}